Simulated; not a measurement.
{"formula": "MnP4O12", "space_group": "P2_1", "property": "effective masses", "method": {"name": "r²SCAN+U without spin–orbit coupling or phonons, as the bare bands' conductivity masses, averaged over each edge's carriers at 300 K", "program": "The DFT code and BoltzTraP2 26.3.1"}, "notes": ["A carrier's mass is the harmonic mean over directions.", "The distance to the next band is the least at one k-point, among the states within 0.1 eV of the edge.", "A density-of-states mass is that of one band with both spins which would hold as many carriers.", "The moments are held in their order, which a real crystal may have lost at 300 K. Another order, even of nearly the same energy, can halve or double a heavy mass.", "Values are capped at 50 mₑ. A heavier mass is only rough, and the interpolation's noise can make it far too light.", "These masses can depend strongly on the U, and with the same U two codes differed by a quarter in one of our tests. Real carriers in such a crystal may hop as small polarons, which are left out.", "Coordinates of k are in the reciprocal axes of the conventional cell.", "The remaining notes are on the crystal's structure and ground state.", "In our tests on oxides, the gap in r²SCAN with a U missed measured ones by 0.5 eV on average, and was about as often too wide as too narrow.", "r²SCAN+U can choose the wrong magnetic order, or give one to a crystal that really has none."], "caution": "Some of these results are doubtful; see the notes after them.", "values": {"electron_mass_mₑ": 9.4, "electron_masses_by_direction_mₑ": {"along a": 3.5, "along b": 33, "normal to the ab plane": "over 50"}, "electron_density_of_states_mass_mₑ": 6.7, "effective_density_of_conduction_states_at_300_K_per_cm3": 4.4e+20, "conduction_bottom_at": "zone-boundary point k = (0.5, 0, 0)", "distance_to_the_next_conduction_band_of_its_spin_eV": 0.0, "distance_to_the_conduction_bottom_of_the_other_spin_eV": 0.94, "hole_mass_mₑ": 29, "hole_masses_by_direction_mₑ": {"along b": 14, "at 3° from a": 38, "at 3° from the normal to the ab plane": "over 50"}, "hole_density_of_states_mass_mₑ": 12, "effective_density_of_valence_states_at_300_K_per_cm3": 1e+21, "valence_top_at": "zone-boundary point k = (0.5, 0, −0.5)", "distance_to_the_next_valence_band_of_its_spin_eV": 0.0, "distance_to_the_valence_top_of_the_other_spin_eV": 0.07}, "structure": {"cell": {"a": 5.018, "b": 13.242, "c": 7.259, "beta": 101.63}, "sites": [["Mn", "2a", 0.009, -0.0001, 0.0139], ["P", "2a", 0.2758, 0.5943, 0.3624], ["P", "2a", 0.3854, 0.9449, 0.4103], ["P", "2a", 0.4686, 0.3633, 0.9303], ["P", "2a", 0.4816, 0.136, 0.949], ["O", "2a", 0.1228, 0.5086, 0.2431], ["O", "2a", 0.1336, 0.9829, 0.273], ["O", "2a", 0.1365, 0.688, 0.3862], ["O", "2a", 0.1968, 0.3781, 0.9835], ["O", "2a", 0.2139, 0.1212, 1.0091], ["O", "2a", 0.2827, 0.5785, 0.9344], ["O", "2a", 0.3037, 0.9272, 0.9624], ["O", "2a", 0.3531, 0.8945, 0.5813], ["O", "2a", 0.4192, 0.5429, 0.5536], ["O", "2a", 0.4423, 0.7511, 0.0211], ["O", "2a", 0.4464, 0.3756, 0.7135], ["O", "2a", 0.4586, 0.1149, 0.7354]], "relaxed_in": "r²SCAN+U (U = 1.7 eV on Mn)", "starting_structure": "a calculated one from the Alexandria database"}, "ground_state": {"method": "r²SCAN+U", "program": "dft", "energy_above_hull_meV_per_atom": 41, "magnetic_order": "ferromagnetic", "kind_of_order_is_decided_in_this_method": false}, "notes_on_the_results": {"notes": ["Electrons, whose edge lies at the zone-boundary point k = (0.5, 0, 0): 3.51 mₑ along a, 33.1 along b and 380 normal to the ab plane, with a harmonic mean of 9.43. Their density-of-states mass, that of one band with both spins which would hold as many carriers as all their valleys do, is 6.74 mₑ. At the edge's own wavevector, the next band of its spin lies 0.04 eV higher. Among the states within 0.1 eV of the edge, that vertical distance falls to zero. The other spin's edge lies about 0.94 eV higher.", "The valence band comes within 0.02 eV of its top at the zone-boundary point k = (0.5, 0, 0) too.", "Holes, whose edge lies at the zone-boundary point k = (0.5, 0, −0.5): 14.3 mₑ along b, 37.9 at 3° from a and 120 at 3° from the normal to the ab plane, with a harmonic mean of 28.6. Their band comes within 0.02 eV of that edge at the zone-boundary point k = (0.5, 0, 0), where the gap counts as direct. Their density-of-states mass, that of one band with both spins which would hold as many carriers as all their valleys do, is 11.7 mₑ. At the edge's own wavevector, the next band of its spin lies 0.06 eV lower. Among the states within 0.1 eV of the edge, that vertical distance falls to zero. The other spin's edge lies about 0.07 eV lower.", "The gap of these bands, 1.50 eV, is well under HSE06's, 2.69, but HSE06 can overstate the gaps of such compounds, so either may be the nearer.", "The remaining notes are on the crystal's structure and ground state.", "Another structure of this formula, one from the Materials Project in space group Pbcn, lies 9 meV per atom below the crystal.", "The magnetic order is undecided, since the lowest states are too close to rank with confidence."], "on_the_method": {"known_error": "We have no test on magnets or on bands as narrow as its electrons' and holes', whose masses depend strongly on the functional and the U, and whose real carriers often hop as small polarons."}}, "run_times": {"this_property": ["r²SCAN+U single point with band energies, 5 runs (34 atoms, 80 k-points, spin-polarised): from 39 s (bands at 1 k-point) to 7.8 min (bands at 320 k-points) on 16 vCPUs (AMD EPYC), summing to 17 min.", "BoltzTraP2, band interpolation and Boltzmann transport (34 atoms, 18 bands, 216 irreducible k-points): 6 s on 4 vCPUs (Intel Xeon).", "Together these used 4.6 vCPU-hours."]}}